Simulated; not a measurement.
{"formula": "CaCu2SnS4", "space_group": "I-42m", "property": "band gap", "method": {"name": "HSE06, without phonons or spin–orbit coupling, but for the values that name the coupling", "program": "dft", "known_error": "In our tests on 80 compounds of Cu or Ag, HSE06 missed the measured gap by 0.35 eV on average, and was usually too narrow."}, "notes": ["The change that spin–orbit coupling makes to the gap is from HSE06 made self-consistent with it."], "structure": {"cell": {"a": 5.885, "c": 10.251}, "sites": [["Ca", "2a", 0, 0, 0], ["Cu", "4d", 0, 0.5, 0.25], ["Sn", "2b", 0, 0, 0.5], ["S", "8i", 0.2279, 0.2279, 0.3539]], "relaxed_in": "r²SCAN", "starting_structure": "a calculated one from the Alexandria database"}, "values": {"band_gap_eV": 1.86, "gap_type": "direct", "valence_top_at": "Γ", "conduction_bottom_at": "Γ", "least_direct_gap_eV": 1.86, "band_gap_with_spin_orbit_eV": 1.85, "least_direct_gap_with_spin_orbit_eV": 1.85}, "ground_state": {"method": "r²SCAN", "program": "dft", "energy_above_hull_meV_per_atom": 93, "band_gap_eV": 0.98, "band_gap_with_spin_orbit_eV": 0.98, "magnetic_order": "none"}, "run_times": {"this_property": ["HSE06 single point with band energies (8 atoms, 5×5×5 k-mesh, bands at 4 k-points): 26 s on 16 vCPUs (AMD EPYC).", "HSE06 single point (8 atoms, 3×3×3 k-mesh): 7 s on 16 vCPUs (AMD EPYC).", "HSE06+SOC single point (8 atoms, 3×3×3 k-mesh): 28 s on 16 vCPUs (AMD EPYC).", "Together these used 16 vCPU-minutes."]}}